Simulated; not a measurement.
{"formula": "Ag2ZnSnS4", "space_group": "I-4", "property": "Seebeck coefficient against doping and temperature", "of": {"carriers": "holes"}, "method": {"name": "Boltzmann equation at a constant relaxation time, on HSE06's bands with spin–orbit coupling, as our own script fitted them to its levels and r²SCAN's", "program": "The DFT code and BoltzTraP2 26.3.1", "known_error": "In our tests on 16 doped crystals with gaps under 1 eV in r²SCAN, it missed 66 measured coefficients by 20 μV/K in the median, and nine in ten by under 70."}, "notes": ["BoltzTraP2 interpolated the bands from 187 k-points that symmetry leaves distinct, and misses further points near the edges by about 1 meV.", "Each mass is that of one parabolic band with as many holes and the same conductivity or Seebeck coefficient.", "The values without an axis are for grains of all orientations side by side.", "While one sign of carrier conducts, the coefficient depends on how the relaxation time changes with energy, and not on its length. The second set of values has scattering in proportion to the density of states, which in doped crystals missed measurements by more, nearly always falling short, and sometimes had the wrong sign.", "Doping only moves the Fermi level in the static crystal's bands, which is crude at 10²¹ per cm³. Phonon drag and polarons are left out, and whether the crystal can be so doped or so heated isn't calculated.", "The remaining notes are on the crystal's structure and ground state.", "r²SCAN puts Cu's and Ag's filled d levels too high, so such a compound's gap is typically 0.6 to 1.1 eV too narrow, and can close."], "caution": "Some of these results are doubtful; see the notes after them.", "structure": {"cell": {"a": 5.818, "c": 10.861}, "sites": [["Ag", "2a", 0, 0, 0], ["Ag", "2c", 0, 0.5, 0.25], ["Zn", "2b", 0, 0, 0.5], ["Sn", "2d", 0, 0.5, 0.75], ["S", "8g", 0.2238, 0.2448, 0.6213]], "relaxed_in": "r²SCAN", "starting_structure": "a calculated one from the Alexandria database"}, "values": {"net_doping_per_cm3": [1e+18, 1e+19, 1e+20, 1e+21], "seebeck_coefficient_microvolt_per_K": {"300 K": [498, 308, 160, 68], "600 K": [650, 453, 268, 123], "900 K": [726, 528, 335, 162]}, "seebeck_coefficient_with_scattering_by_density_of_states_microvolt_per_K": {"300 K": [393, 203, 63, 20], "600 K": [525, 329, 153, 45], "900 K": [608, 411, 222, 76]}, "seebeck_coefficient_by_axis_microvolt_per_K": {"a": {"300 K": [528, 336, 174, 68], "600 K": [663, 466, 277, 123], "900 K": [732, 534, 339, 163]}, "c": {"300 K": [464, 274, 136, 68], "600 K": [626, 431, 252, 122], "900 K": [715, 517, 326, 161]}}, "conductivity_over_relaxation_time_1e18_per_ohm_m_s": {"300 K": [0.035, 0.34, 3.0, 24], "600 K": [0.028, 0.28, 2.6, 22], "900 K": [0.023, 0.23, 2.2, 20]}, "conductivity_over_relaxation_time_by_axis_1e18_per_ohm_m_s": {"a": {"300 K": [0.028, 0.28, 2.8, 25], "600 K": [0.026, 0.26, 2.6, 23], "900 K": [0.023, 0.23, 2.3, 20]}, "c": {"300 K": [0.049, 0.47, 3.3, 23], "600 K": [0.03, 0.3, 2.7, 21], "900 K": [0.023, 0.23, 2.2, 19]}}, "undoped_seebeck_coefficient_microvolt_per_K": {"900 K": -626}, "undoped_seebeck_coefficient_with_scattering_by_density_of_states_microvolt_per_K": {"900 K": -909}, "undoped_seebeck_coefficient_by_axis_microvolt_per_K": {"a": {"900 K": -620}, "c": {"900 K": -637}}, "undoped_conductivity_over_relaxation_time_1e18_per_ohm_m_s": {"900 K": 0.00021}, "undoped_conductivity_over_relaxation_time_by_axis_1e18_per_ohm_m_s": {"a": {"900 K": 0.00021}, "c": {"900 K": 0.00022}}, "undoped_carriers_of_each_sign_per_cm3": {"900 K": 1500000000000000.0}, "fermi_level_below_the_valence_band_top_eV": {"300 K": [-0.08, -0.02, 0.06, 0.21], "600 K": [-0.24, -0.12, 0.01, 0.19], "900 K": [-0.43, -0.25, -0.07, 0.15]}, "conductivity_mass_in_electron_masses": {"300 K": [0.8, 0.82, 0.94, 1.2], "600 K": [1.0, 1.0, 1.1, 1.3], "900 K": [1.2, 1.2, 1.3, 1.4]}, "seebeck_mass_in_electron_masses": {"300 K": [1.0, 1.1, 1.4, 2.3], "600 K": [1.7, 1.7, 1.8, 2.3], "900 K": [2.0, 2.0, 2.1, 2.3]}, "highest_power_factor_over_relaxation_time_1e10_W_per_m_K2_s": {"300 K": 11, "600 K": 33, "900 K": 52}, "doping_at_that_power_factor_per_cm3": {"300 K": 1e+21, "600 K": 1e+21, "900 K": 1e+21}, "seebeck_coefficient_at_that_power_factor_microvolt_per_K": {"300 K": 68, "600 K": 123, "900 K": 162}, "with_a_coefficient_of_at_least_100_microvolt_per_K": {"highest_power_factor_over_relaxation_time_1e10_W_per_m_K2_s": {"300 K": 10}, "doping_at_that_power_factor_per_cm3": {"300 K": 4e+20}, "seebeck_coefficient_at_that_power_factor_microvolt_per_K": {"300 K": 101}}, "gap_of_these_bands_eV": 1.63}, "ground_state": {"method": "r²SCAN", "program": "dft", "energy_above_hull_meV_per_atom": 0, "magnetic_order": "none"}, "notes_on_the_results": {"notes": ["The bands are r²SCAN's, corrected by a fit to HSE06's own levels at 42 k-points. Near the edges the fit misses a point that is left out of it by about 2 meV, on average.", "The bands have a gap of 1.63 eV, against a gap of 0.95 eV in r²SCAN with spin–orbit coupling.", "Within 0.3 eV of their top, the valence bands have maxima at Γ (one valley) and at Γ (one valley, shared by 2 bands, 0.21 eV lower).", "The undoped values hang on the gap, and the coefficient above all on the assumption that electrons and holes have the same relaxation time. At 900 K they hold only for a perfect crystal, since a real one's defects can outnumber so few carriers. At 900 K the coefficient can be tens of μV/K off, since the sums count no state over 18 kT from the Fermi level. At 300 and 600 K the gap is too wide for the sums to give them.", "The highest power factor is sought among the dopings of 10¹⁷ to 10²¹ per cm³ that give the coefficient the carriers' own sign, and leave the Fermi level within 0.5 eV of the gap. At 300, 600 and 900 K it is still rising at one of those limits. At 300 K its coefficient is under 100 μV/K in size, so the carriers' own conduction of heat would leave a poor thermoelectric."]}, "run_times": {"this_property": ["r²SCAN+SOC single point with band energies, 6 runs (8 atoms, 5×5×5 k-mesh): from 8 s (bands at 6 k-points) to 28 s (bands at 101 k-points) on 16 vCPUs (AMD EPYC), summing to 89 s.", "Gaussian-process model of a hybrid's correction to the bands, 3 runs: 1 to 2 s each on 4 vCPUs (AMD EPYC), summing to 5 s.", "HSE06+SOC single point with band energies, 2 runs (8 atoms, 3×3×3 k-mesh, light settings): 91 s (bands at 16 k-points) and 99 s (bands at 20 k-points) on 16 vCPUs (AMD EPYC).", "BoltzTraP2, band interpolation and Boltzmann transport (8 atoms, 10 bands, 187 irreducible k-points): 16 s on 4 vCPUs (AMD EPYC).", "BoltzTraP2, band interpolation and search for valleys (8 atoms, 10 bands, 187 irreducible k-points): 14 s on 4 vCPUs (AMD EPYC).", "Together these used 77 vCPU-minutes."]}}